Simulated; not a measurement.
{"formula": "CuInS2", "space_group": "I-42d", "property": "relaxed structure and ground state", "method": {"name": "rev-vdW-DF2", "program": "VASP 6.6.1", "in_general": "The crystal is relaxed with density functional theory in VASP, a plane-wave PAW code, using rev-vdW-DF2, a nonlocal van der Waals functional, with spin. DFT starts from a learned potential's guess (PET-MAD or PET-OMat) where that lies near the starting structure, and from the starting structure too where the guess goes far. A few collinear magnetic orders are tried wherever a moment survives, and the relaxation keeps the starting symmetry unless such an order lowers it. All this is at 0 K, for perfectly ordered crystals, without zero-point energy, spin–orbit coupling or a Hubbard U. VASP gives the energies, forces and stresses, and our own optimiser moves the atoms and the cell, with the stress corrected for the finite cutoff."}, "values": {"volume_Å3_per_atom": 21.47, "density_g_per_cm3": 4.69, "formation_energy_eV_per_atom": -0.523, "band_gap_eV": 0.0, "magnetic_order": "none"}, "structure": {"cell": {"a": 5.544, "c": 11.177}, "sites": [["Cu", "4a", 0, 0, 0], ["In", "4b", 0, 0, 0.5], ["S", "8d", 0.2195, 0.25, 0.125]], "relaxed_in": "rev-vdW-DF2", "starting_structure": "a measured one from the Crystallography Open Database", "before_relaxation": {"space_group": "I-42d", "cell": {"a": 5.523, "c": 11.12}, "sites": [["Cu", "4a", 0, 0, 0], ["In", "4b", 0, 0, 0.5], ["S", "8d", 0.214, 0.25, 0.125]]}}, "measured": ["Measured at an unlisted temperature: a = 5.523 Å and c = 11.120 Å (Brandt et al., Solid State Communications, 1973; COD 9009929). The relaxed volume is 1.3% larger. In the measured cell, the relaxed fractional coordinates put every atom within 0.03 Å of its measured place."], "notes_on_the_results": {"notes": ["Relaxed CuInS₂: space group I-42d, 8 atoms in the primitive cell, 21.47 Å³ per atom, 4.69 g/cm³", "Neighbours: Cu has 4 S at 2.31 Å [CuS₄ tetrahedron]. In has 4 S at 2.51 Å [InS₄ tetrahedron]. S has 2 Cu at 2.31 Å and 2 In at 2.51 Å. The shortest Cu–In distance is 3.92 Å, Cu–Cu 3.94 Å and In–In 3.94 Å.", "Formation energy: −0.523 eV per atom, from fcc Cu (space group Fm-3m), tetragonal In (space group I4/mmm) and orthorhombic S₈ (space group Fddd).", "Magnetism: no moments. No lower state came from starting with parallel spins.", "Band gap (rev-vdW-DF2): none, or under 0.05 eV, as the valence and conduction bands touch or nearly do. They are at most 0.01 eV apart, and the search goes no further. The density of states at the Fermi level, averaged over about 0.1 eV, is under 0.02 per eV per atom."]}, "run_times": {"this_calculation": ["VASP, rev-vdW-DF2 single point, 4 runs (8 atoms): from 33 s (147 k-points, light settings) to 67 s (245 k-points) on 16 vCPUs, summing to 3.4 min.", "The learned potential PET-OMat, finite-difference Hessian to precondition DFT's relaxation (8 atoms): 10 s on 4 vCPUs (AMD EPYC).", "VASP, rev-vdW-DF2 relaxation (8 atoms, 147 k-points, 3 steps): 1.8 min on 16 vCPUs (AMD EPYC).", "VASP, rev-vdW-DF2 single point with band energies (8 atoms, 245 k-points, bands at 283 k-points): 3.9 min on 16 vCPUs (AMD EPYC).", "Together these used 2.4 vCPU-hours."]}}